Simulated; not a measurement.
{"formula": "Rb2CuCr4O14·2H2O", "space_group": "P-1", "property": "relaxed structure and formation energy", "method": {"name": "r²SCAN", "program": "dft", "known_error": "On oxides and halides in our tests, it missed measured formation enthalpies by 0.07 eV per atom and volumes by 1% on average. Its competing phases and elements may have used any of our builds. Put on one zero, their energies agreed within 0.13 meV per atom in nine of ten, but about one magnetic run in fifty ended in another state."}, "notes": ["The hull is built from a list of measured and predicted phases of these elements, in the same method. Most of those were relaxed by a learned potential and then loosely by DFT, which in a few left the potential's cell as it was.", "In our tests the cohesive energies of 22 transition metals missed by 0.4 eV per atom on average, and a compound carries its elements' errors in proportion.", "A label such as Cr1 counts that element's sites, in the structure's order.", "r²SCAN can choose the wrong magnetic order, or give one to a crystal that really has none."], "caution": "Some of these results are doubtful; see the notes after them.", "structure": {"cell": {"a": 7.756, "b": 7.738, "c": 7.464, "alpha": 92.36, "beta": 89.78, "gamma": 121.93}, "sites": [["Rb", "2i", 0.21, 0.7208, 0.6772], ["Cu", "1a", 0, 0, 0], ["Cr", "2i", 0.3138, 0.5672, 0.1604], ["Cr", "2i", 0.2714, 0.226, 0.6278], ["O", "2i", 0.1494, 0.3426, 0.0793], ["O", "2i", 0.1311, 0.2987, 0.5496], ["O", "2i", 0.2074, 0.6409, 0.3011], ["O", "2i", 0.2215, 1.0014, 0.1202], ["O", "2i", 0.1548, 0.0589, 0.7831], ["O", "2i", 0.4143, 0.7278, 1.0035], ["O", "2i", 0.3362, 0.121, 0.4731], ["O", "2i", 0.5118, 0.5612, 0.2744], ["H", "2i", 0.2361, 0.0306, 0.2503], ["H", "2i", 0.3536, 0.1017, 0.0699]], "relaxed_in": "r²SCAN", "before_relaxation": {"source": "a measured one from the Crystallography Open Database", "space_group": "P-1", "cell": {"a": 7.272, "b": 7.648, "c": 7.772, "alpha": 91.89, "beta": 99.72, "gamma": 115.79}, "sites": [["Rb", "2i", 0.2768, 0.7467, 0.6736], ["Cu", "1a", 0, 0, 0], ["Cr", "2i", 0.2436, 0.4766, 0.1687], ["Cr", "2i", 0.2972, 0.2453, 0.6482], ["O", "2i", 0.078, 0.2417, 0.1442], ["O", "2i", 0.0985, 0.2744, 0.5605], ["O", "2i", 0.1569, 0.5971, 0.2771], ["O", "2i", 0.2029, 0.9548, 0.1713], ["O", "2i", 0.2554, 0.1313, 0.8201], ["O", "2i", 0.2715, 0.5567, 0.9838], ["O", "2i", 0.3545, 0.122, 0.51], ["O", "2i", 0.4891, 0.5141, 0.2875], ["H", "2i", 0.231, 0.01, 0.28], ["H", "2i", 0.322, 0.036, 0.153]]}}, "values": {"formation_energy_eV_per_atom": -1.633, "energy_above_hull_meV_per_atom": 2, "cohesive_energy_eV_per_atom": 4.38, "band_gap_eV": 1.52, "gap_is_direct": true, "least_direct_gap_eV": 1.52, "density_g_per_cm3": 3.07, "volume_Å3_per_atom": 14.07, "magnetic_order": "ferromagnetic", "kind_of_order_is_decided_in_this_method": false, "net_moment_μB_per_formula_unit": 1.0, "dimensions_of_bonding": 3, "is_polar": false, "nearest_neighbours_Å": {"O–H": 0.98, "Cr–O": 1.59, "Cu–O": 1.93, "Rb–O": 2.85}, "neighbours": {"Rb": "9 O at 2.85 to 3.27 Å [2 more O at 3.82 to 3.86 Å]", "Cu": "6 O (2 at 1.93, 2 at 1.94 and 2 at 2.31 Å) [CuO₆ octahedron, uneven bonds]", "Cr1 and Cr2": "4 O at 1.59 to 1.78 Å [CrO₄ tetrahedron, uneven bonds]", "O1": "1 Cr at 1.61 Å, 1 Cu at 2.31 Å (Cr–O–Cu 160°) and 1 Rb at 3.15 Å", "O2, O3 and O7": "1 Cr at 1.59 to 1.61 Å and 2 Rb at 2.85 to 3.27 Å", "O4": "2 H at 0.98 and 0.99 Å (106° apart) and 1 Cu at 1.94 Å", "O5": "1 Cr at 1.65 Å, 1 Cu at 1.93 Å (Cr–O–Cu 145°) and 1 Rb at 2.94 Å", "O6": "1 Cr at 1.62 Å and 1 Rb at 2.89 Å", "O8": "2 Cr at 1.75 and 1.78 Å (125° apart)", "H1": "1 O at 0.98 Å, facing 1 O at 1.79 Å (O–H···O 164°)", "H2": "1 O at 0.99 Å, facing 1 O at 1.68 Å (O–H···O 176°)"}, "shortest_distances_of_other_pairs_Å": {"Cr–Cr": 3.13, "Cu–Cr": 3.42, "Rb–Cr": 3.68}, "lowest_mixture_of_other_formulas": [{"formula": "Rb2Cr2O7", "space_group": "C2/c", "share_of_atoms": 0.306, "formation_energy_eV_per_atom": -2.033, "structure_is_from": "the Materials Project"}, {"formula": "H2O", "space_group": "Cmc2_1", "share_of_atoms": 0.222, "formation_energy_eV_per_atom": -1.045, "structure_is_from": "the Materials Project"}, {"formula": "CuCrO4", "space_group": "C2/c", "share_of_atoms": 0.222, "formation_energy_eV_per_atom": -1.447, "structure_is_from": "our own calculations"}, {"formula": "RbCr3O8", "space_group": "C2/m", "share_of_atoms": 0.222, "formation_energy_eV_per_atom": -2.067, "structure_is_from": "the Materials Project"}, {"formula": "O2", "space_group": "C2/m", "share_of_atoms": 0.028, "formation_energy_eV_per_atom": -0.028, "structure_is_from": "the Materials Project"}], "energy_above_that_mixture_meV_per_atom": 2}, "measured": ["The calculation began from the structure of COD 9010746 (Kolitsch and Fleck, European Journal of Mineralogy, 2006, doi:10.1127/0935-1221/2006/0018-0471).", "Measured: volume 14.11 Å³/atom (diffraction)."], "notes_on_the_results": {"notes": ["DFT reaches this structure both by itself and after a learned potential has taken the relaxation's first steps. No distortion of lower symmetry was looked for, except any that an order of spins or orbitals brings, so the crystal may be unstable against one.", "Another state ties with parallel spins, which are shown by convention.", "The crystal's relaxation moved far from the starting structure.", "Its cell's a ends 7% longer than in the measured structure from which it began, which is beyond the usual error.", "Through its 6 O, Cu shares corners with 4 Cr. Through its 4 O, each Cr shares corners with 1 Cu and 1 Cr (Cr–O–Cr 125°). That count leaves out Rb.", "The formation energy is relative to bcc Rb, fcc Cu, antiferromagnetic bcc Cr, O₂ molecules and H₂ molecules.", "The magnetic order is undecided, since the lowest states are too close to rank with confidence. The spins lie 7.5 Å or more apart and hardly couple, so they would be paramagnetic at all but the lowest temperatures.", "The band gap is direct, at the zone-boundary point k = (0.5, −0.5, 0). Both edges of the gap belong to the minority spin. The valence bands are as high at the zone-boundary point k = (0.5, 0, 0), to within 0.01 eV. Here k is in the reciprocal axes of the conventional cell.", "Without a U, the gap in r²SCAN of a compound with moments on an open d shell can be several times too narrow."]}, "run_times": {"relaxation_and_ground_state": ["The learned potential PET-OMat, first guess at the structure, which DFT may not use (27 atoms): 14 s on 4 vCPUs (Intel Xeon).", "r²SCAN single point, 26 runs (spin-polarised): from 10 s (27 atoms, 3×3×3 k-mesh, light settings) to 1.8 min (54 atoms, 60 k-points) on 16 vCPUs (AMD EPYC), summing to 11 min.", "r²SCAN single point (27 atoms, 3×3×3 k-mesh, light settings): 15 s on 4 vCPUs (AMD EPYC).", "r²SCAN relaxation, 3 runs (27 atoms, 3×3×3 k-mesh, spin-polarised): from 15 s (2 steps) to 50 s (14 steps) on 16 vCPUs (AMD EPYC), summing to 95 s.", "r²SCAN single point with band energies, 2 runs (27 atoms, 120 k-points, spin-polarised): 39 s (bands at 31 k-points) and 59 s (bands at 125 k-points) on 16 vCPUs (AMD EPYC).", "Together these used 3.9 vCPU-hours."]}}